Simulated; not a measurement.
{"formula": "ScRh2Ge", "space_group": "I4/mmm", "property": "optical response and colour of a metal", "method": {"name": "r²SCAN", "program": "dft", "known_error": "In our tests on 21 metals, its reflectance near 633 nm missed the measured one by 4 percentage points in the median, but by 19 to 28 in copper, TiN and AuAl₂, and in an earlier test by 38 in VN."}, "notes": ["The spectrum is that of independent particles, without local fields or spin–orbit coupling. The free electrons' damping isn't calculated, but taken as 0.1 eV. The transitions between bands are smeared by 0.1 eV, and their lifetimes, which would smooth peaks and dips, are left out.", "A reflectance is a flat surface's at normal incidence, and the colour is that of its mirror reflection in daylight. They and ε are means over polarisations. The film is free-standing and has that mean ε, and the sunlight is AM1.5G. The sphere is far smaller than the wavelength, and a value for a range is a mean over photon energy.", "The lowest plasmon is taken as the first energy at which ε₁ rises through zero with an ε₂ under 2, or under 5 if that zero is sharp. The strongest peak of energy loss can lie far higher. Over 8 eV ε₁ often grazes zero, so the plasmon can be many eV wide, and another zero could have counted. Its energy hasn't been tested against measurement."], "caution": "Some of these results are doubtful; see the notes after them.", "values": {"unscreened_plasma_energy_of_free_electrons_eV": 4.98, "least_unscreened_plasma_energy_over_polarisations_eV": 2.33, "polarisation_of_plasmon_and_onset": "along c", "lowest_plasmon_eV": 14.33, "interband_onset_eV": null, "reflectance_percent": {"450 nm": 46, "550 nm": 47, "633 nm": 50, "650 nm": 51}, "permittivity_at_633_nm": {"ε1": 8.6, "ε2": 16}, "interband_ε2": {"0.5 eV": 12, "0.75 eV": 14, "1 eV": 14, "1.25 eV": 13, "1.5 eV": 14, "2 eV": 16, "3 eV": 16, "5 eV": 13}, "colour_CIELAB": {"L*": 75, "a*": 1, "b*": 2, "C*": 2}, "sunlight_absorbed_by_an_opaque_piece_percent": 46, "daylight_through_a_10_nm_film_percent": 25, "width_of_hyperbolic_range_eV": 0.36, "absorption_of_a_small_sphere_in_water_um2_per_um3": {"400 to 700 nm": 13, "700 to 1350 nm": 4.4}, "mean_interband_ε2_from_800_to_2500_nm": 13}, "structure": {"cell": {"a": 4.169, "c": 6.845}, "sites": [["Sc", "2a", 0, 0, 0], ["Rh", "4d", 0, 0.5, 0.25], ["Ge", "2b", 0, 0, 0.5]], "relaxed_in": "r²SCAN", "starting_structure": "a calculated one from the Alexandria database"}, "ground_state": {"method": "r²SCAN", "program": "dft", "energy_above_hull_meV_per_atom": 19, "magnetic_order": "none"}, "notes_on_the_results": {"notes": ["The free electrons' plasma energy is 4.98 eV (2.3 across c and 8.0 along c). The plasmon is given for light polarised along c, where the crystal conducts best. That polarisation's ε₁ first rises through zero at 2.28 eV, but with an ε₂ of 9.4 that is too damped to count as a plasmon. The lowest zero that is sharp, or has little loss, is the plasmon at 14.33 eV.", "Up to 8 eV, the mean ε₂ of the transitions between bands has local peaks of 18 at 2.5 eV and 14 at 4.6 eV. For light polarised along c, the ε₂ of the transitions between bands is already over 1 at 0.3 eV, the lowest energy that is looked at, so no onset is given. A clear window, in which it stays under 1 just above the plasmon, is looked for only where the plasmon lies under 5 eV.", "At 633 nm, by axis, ε is 15 + 19i across c and −4.5 + 11i along c. Depending on the polarisation, it reflects 48% across c and 54% along c, a contrast of 6 points.", "The absorption of a small sphere of it in water has no strong, clear peak between 0.5 and 5 eV, but rises to 38 μm² per μm³ by 5 eV. The sphere's plasmon needs ε₁ near −3.5 and a small ε₂.", "From 1.07 eV to 1.43 eV the crystal is hyperbolic: ε₁ is negative for one polarisation and positive for another, and in both larger in size than ε₂. The loss matters least at 1.24 eV, where ε is 18 + 17i across c and −27 + 9.1i along c. Its lower end is set by the positive ε₁, and just beyond it ε is 18 + 18i across c. Its upper end is set by the positive ε₁, and just beyond it ε is 18 + 18i across c.", "Its free electrons move almost only along one direction. Such a metal often opens a gap by a Peierls distortion, which needs a larger cell or less symmetry than the relaxation allows.", "The remaining notes are on the crystal's structure and ground state.", "Learned potentials relaxed some other structures of this formula and put them higher, and DFT didn't calculate them, so one may still be lower."]}, "run_times": {"this_property": ["r²SCAN single point with independent-particle optics (4 atoms, 1,024 k-points, 64 bands, k·p interpolation between the k-points): 42 s on 4 vCPUs (AMD EPYC)."]}}